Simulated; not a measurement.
{"formula": "ZnIn4P4S", "space_group": "R3m", "property": "lattice thermal conductivity", "of": {"temperature_K": 600}, "method": {"name": "the phonons' Boltzmann equation with three-phonon, four-phonon and isotope scattering, and wave-like tunnelling between branches, on forces from r²SCAN+rVV10", "program": "The DFT code, phono3py 4.13 and FourPhonon 1.3, with our own scripts for the force constants", "known_error": "In our test of r²SCAN near 300 K on 44 crystals that are bonded in three dimensions, it lay typically 13% above single crystals' measured values and 50% above polycrystals', and one in ten was off by a factor of 2."}, "notes": ["The crystal is taken as perfectly ordered, and any mixing of its elements on one kind of site, as in a solid solution, would usually lower the conductivity, and greatly if their masses differ widely.", "The conductivity is a mean over directions, for the perfect lattice as it is at 0 K, whether or not that survives to this temperature.", "The force constants were fitted to the forces in 142 randomly displaced supercells, with Born charges found by perturbation theory with r²SCAN.", "The strongest bonds set the cubic forces' share, which says little of a loosely held atom.", "The carriers' medians are weighted by the heat that each mode carries, and that of the free path needn't be the product of the other two. These medians follow whichever modes still carry the heat, so more scattering can raise them.", "Branches are counted from the lowest at each wavevector.", "The phonons' mesh has 867 wavevectors, and a listed mode's share of the heat is that of all its equivalent wavevectors together. The modes nearest Γ also stand for the longer waves that the mesh misses, so their shares, and those of the lowest frequencies, depend on the mesh. The four-phonon rates are sampled at random, so the lifetime and share of a mode that is scattered mostly that way can be far off.", "Tunnelling between branches is in the conductivity, and is left out of the shares of the heat and of the medians.", "The grains' walls are taken to scatter every phonon. The values by axis within one grain have the bulk crystal's tunnelling.", "An element's sites are numbered in the order in which the structure lists them.", "Wavevectors q are in the reciprocal axes of the conventional cell."], "caution": "The crystal's structure or ground state is in some doubt; see the notes after the results.", "values": {"conductivity_W_per_m_K": 5.1, "conductivity_by_axis_W_per_m_K": {"a": 5.0, "b": 5.0, "c": 5.2}, "isotopically_pure_conductivity_W_per_m_K": 5.1, "conductivity_in_100_nm_grains_W_per_m_K": 2.9, "conductivity_by_axis_within_one_100_nm_grain_W_per_m_K": {"a": 3.1, "b": 3.1, "c": 2.3}, "frequency_below_which_heat_is_carried_in_100_nm_grains_cm-1": {"50%": 56, "90%": 104}, "percent_of_heat_by_the_lowest_three_branches_in_100_nm_grains": 47, "lattice_thermal_diffusivity_mm2_per_s": 3.1, "isochoric_heat_capacity_MJ_per_m3_K": 1.65, "heat_carriers": {"median_free_path_nm": 76, "median_speed_km_per_s": 2.4, "median_lifetime_ps": 29, "percent_of_heat_capacity_that_carries_half_the_heat": 0.83}, "frequency_below_which_heat_is_carried_cm-1": {"50%": 42, "90%": 86}, "percent_of_heat_by_frequency_cm-1": {"0 to 20": 13, "20 to 40": 33, "40 to 60": 27, "60 to 80": 15, "80 to 100": 6, "100 to 120": 2, "over 120": 4}, "percent_of_heat_by_branch": {"1": 24, "2": 19, "3": 12, "4": 5, "5": 15, "6": 2, "7 to 30": 22}, "modes_that_carry_the_most_heat": [{"branch": 5, "at": "q = (0, 0, 1)", "equivalent_wavevectors": 2, "frequency_cm-1": 36, "speed_km_per_s": 5.2, "lifetime_ps": 140, "percent_of_heat": 7.4}, {"branch": 1, "at": "q = (1/17, 0, 0)", "equivalent_wavevectors": 6, "frequency_cm-1": 13, "speed_km_per_s": 2.5, "lifetime_ps": 200, "percent_of_heat": 5.0}, {"branch": 3, "at": "q = (1/17, 0, 0)", "equivalent_wavevectors": 6, "frequency_cm-1": 28, "speed_km_per_s": 5.1, "lifetime_ps": 37, "percent_of_heat": 3.7}, {"branch": 5, "at": "q = (0, 1/17, 1)", "equivalent_wavevectors": 6, "frequency_cm-1": 43, "speed_km_per_s": 4.7, "lifetime_ps": 38, "percent_of_heat": 3.5}, {"branch": 2, "at": "q = (1/17, 0, 0)", "equivalent_wavevectors": 6, "frequency_cm-1": 15, "speed_km_per_s": 2.7, "lifetime_ps": 110, "percent_of_heat": 3.2}, {"branch": 1, "at": "q = (0, 1/17, 1)", "equivalent_wavevectors": 6, "frequency_cm-1": 18, "speed_km_per_s": 2.0, "lifetime_ps": 150, "percent_of_heat": 2.4}, {"branch": 1, "at": "q = (1/17, 0, 1)", "equivalent_wavevectors": 6, "frequency_cm-1": 23, "speed_km_per_s": 2.7, "lifetime_ps": 68, "percent_of_heat": 2.0}, {"branch": 1, "at": "q = (1/17, 1/17, 1)", "equivalent_wavevectors": 12, "frequency_cm-1": 30, "speed_km_per_s": 2.6, "lifetime_ps": 43, "percent_of_heat": 1.9}], "heat_capacity_weighted_anharmonic_linewidth_percent_of_frequency": 3.5, "cubic_forces_at_classical_thermal_displacements_percent_of_harmonic": 25, "four_phonon_percent_of_heat_carrying_phonons_scattering": 26, "tunnelling_percent_of_conductivity": 3}, "structure": {"cell": {"a": 4.113, "c": 50.026}, "sites": [["Zn", "3a", 0, 0, 0], ["In", "3a", 0, 0, 0.2001], ["In", "3a", 0, 0, 0.3966], ["In", "3a", 0, 0, 0.6015], ["In", "3a", 0, 0, 0.7983], ["P", "3a", 0, 0, 0.0461], ["P", "3a", 0, 0, 0.2513], ["P", "3a", 0, 0, 0.4478], ["P", "3a", 0, 0, 0.8495], ["S", "3a", 0, 0, 0.6516]], "relaxed_in": "r²SCAN+rVV10", "starting_structure": "a calculated one, made by putting other elements into a structure from the Materials Project or the Crystallography Open Database and relaxing it with the learned potential PET-OMat"}, "ground_state": {"method": "r²SCAN+rVV10", "program": "dft", "energy_above_hull_meV_per_atom": 38, "magnetic_order": "none"}, "notes_on_the_results": {"notes": ["The conductivity would be 45% higher without four-phonon scattering, and unchanged in the relaxation-time approximation.", "Our own correction for the longest sound waves, which phono3py's mesh samples poorly, gives 14% of the conductivity.", "Tunnelling isn't calculated again for the mean values without four-phonon scattering, with one isotope of each element and in grains, but is held at 0.14 W/(m K).", "By the fitted force constants, the lowest optical mode at Γ is 38 cm⁻¹, moving the atoms mostly perpendicular to c, with 76% of its kinetic energy on In (29% on In2 and 25% on In3) and 18% on P; and the lowest mode of the waves that double the cell, at q = (0, 0, 3/2), is 22 cm⁻¹, moving the atoms mostly perpendicular to c, with 76% of its kinetic energy on In (31% on In4 and 22% on In1) and 20% on P. Under 40 cm⁻¹ the fit can be off by tens of cm⁻¹, and can hide a weak instability.", "A separate calculation of its harmonic spectrum, by frozen waves, found no imaginary mode at its own wavevectors.", "The remaining notes are on the crystal's structure and ground state.", "At its size, the gap in r²SCAN+rVV10 is typically 20 to 40% too narrow, by our tests, and can be under half the real one."]}, "run_times": {"this_property": ["Drawing of randomly displaced supercells: 2 s on 4 vCPUs (AMD EPYC).", "r²SCAN+rVV10 single point, 124 runs: from 7 s (50 atoms, 4 k-points) to 27 s (50 atoms, 24 k-points) on 16 vCPUs, summing to 20 min.", "r²SCAN+rVV10 single point, 22 runs: from 15 s (40 atoms, 4 k-points) to 19 s (30 atoms, 8 k-points) on 4 vCPUs (AMD EPYC), summing to 6.2 min.", "r²SCAN DFPT permittivity and Born charges with their ground state (10 atoms, 121 k-points, 289-point k-mesh for the density and further k-points of its own for the field's response): 49 s on 16 vCPUs (AMD EPYC).", "phono3py and FourPhonon, phonon Boltzmann transport with three-phonon scattering and randomly sampled four-phonon processes, after a fit of force constants to given forces (10 atoms, 867 three-phonon q-points): 2.8 min on 16 vCPUs (AMD EPYC).", "Together these used 6.7 vCPU-hours."]}}